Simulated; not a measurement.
{"formula": "CsPu(SO4)2", "space_group": "R-3", "property": "Bader charges", "method": {"name": "r²SCAN+U (U = 1 eV on Pu), with Bader's analysis of the density", "program": "our DFT code", "known_error": "In our tests on over 100 crystals, our DFT code's and VASP's mean charges of an element differed by 0.01 e in the median, and by about 0.3 e at most, in perchlorates, where our DFT code's match a calculation with all the electrons."}, "notes": ["A Bader charge is not an oxidation state: in a salt it's usually smaller, and in an alloy it also counts how the atoms share the space.", "Our own script averages the atoms' charges, and gives any maximum of the density on a bond between two like atoms of a non-metal or metalloid to those atoms.", "The values leave out spin–orbit coupling.", "The remaining notes are on the crystal's structure and ground state.", "An order of f orbitals can distort a crystal far more here than it really does.", "With spin–orbit coupling a gap in r²SCAN+U is usually too narrow, so it needn't be nearer the real one than the gap without.", "r²SCAN+U can choose the wrong magnetic order, or give one to a crystal that really has none."], "caution": "The crystal's structure or ground state is in some doubt; see the notes after the results.", "structure": {"cell": {"a": 5.239, "c": 26.259}, "sites": [["Cs", "3a", 0, 0, 0], ["Pu", "3b", 0, 0, 0.5], ["S", "6c", 0, 0, 0.2409], ["O", "6c", 0, 0, 0.2961], ["O", "18f", 0.0127, 0.2725, 0.2208]], "relaxed_in": "r²SCAN+U (U = 1 eV on Pu)", "starting_structure": "a calculated one from the Alexandria database"}, "values": {"mean_charges_e": {"Cs": 0.93, "Pu": 2.32, "S": 4.08, "O": -1.43}, "mean_basin_volumes_Å3": {"Cs": 36.7, "Pu": 19.2, "S": 3.6, "O": 17.4}}, "ground_state": {"method": "r²SCAN+U", "program": "our DFT code", "energy_above_hull_meV_per_atom": 0, "magnetic_order": "ferromagnetic", "kind_of_order_is_decided_in_this_method": false}, "notes_on_the_results": {"notes": ["The basins leave out 3% of the cell, where the density is under 0.001 electrons per bohr³.", "The remaining notes are on the crystal's structure and ground state.", "The ground state's moments on plutonium are the spins alone, without the orbital moments that spin–orbit coupling brings. The real moments on plutonium, and their order, may be quite different, or they may vanish.", "The magnetic order is undecided, since the lowest states are too close to rank with confidence.", "The gap depends on the order: in r²SCAN+U and on the same k-points, another state, with opposed spins and no net moment, has a gap that is 0.06 eV wider.", "An order of the f orbitals strains the crystal by up to 1.6% and shifts atoms by up to 0.09 Å, which is averaged out in the structure that is given."]}, "run_times": {"this_property": ["Our DFT code, r²SCAN+U single point with Bader charges (12 atoms, 192 k-points, spin-polarised): 95 s on 16 vCPUs (Intel Xeon)."]}}